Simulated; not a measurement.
{"material": "Im-3m Cr(100) on P4₂/mnm MnO₂(100)", "family": "metals on semiconductors and insulators", "design": {"substrate": "MnO2", "film": "Cr", "fit": 1}, "method": "One abrupt interface between two stoichiometric slabs in vacuum, at 0 K, with the film strained to the substrate. Indices are on the axes of each space group's standard setting. Each crystal was relaxed beforehand in r²SCAN+rVV10 in VASP. The learned potential PET-MAD ranked its faces and endings, and with D3 chose the arrangement, and but for magnetic metals and some other magnets set the film's thinning and inner displacements and each slab's far face, which DFT holds as they are. r²SCAN+rVV10 in our DFT code (PAW, 480 eV, dipole correction) relaxed up to 6 Å on each side of the interface, and the same atoms of each slab alone, for up to three pairs of endings. The values are those of the pair with the highest work of separation less the cost of its two cuts, which is the potential's less what the bare slabs gain in DFT. Band edges are those of the unstrained bulk crystals in HSE06, plus any spin–orbit shift from r²SCAN in VASP, lined up by the atoms' potentials in each slab's middle, and followed to the interface along any field there.", "check_against_measurements": {"summary": "The barriers were compared with published measurements on 249 pairs, whatever face was measured and with a pair's two barriers related by its measured gap, and were 0.45 eV off for electrons and 0.53 for holes (root mean square), with the largest misses on wide gaps. Their differences between two substrates under one metal beat predicting none, though for electrons only narrowly without the gaps of over 5 eV, but those between two metals on one substrate didn't: they were 0.44 eV off against 0.38, though 70% of those measured at 0.2 eV or more had the right sign. The works were compared with those of 62 pairs, mostly from liquid drops on ceramics or glass and then raised by 28% (the median by which the solid metals' calculated surface energies exceed their liquids' measured surface tensions), and were 0.76 J/m² too high on average, most of all on nitrides, SiC and diamond, and their differences were worse than predicting none (1.04 against 0.54 J/m²). The dipole is unchecked. Where two metals' barriers were calculated to differ by 0.65 eV or more, the measured difference was typically a third of that, so a ranking of metals is the calculation's, and may not hold in real contacts. The 25 electron barriers that were calculated at 0.6 eV or less, with 1.5 eV or more for holes, were 0.5 eV too low on average. About a fifth of the library was added after this comparison: most of its magnets, ordered alloys and semimetals, every crystal of over 24 atoms, and those with Pr, Nd or a noble gas. Eleven electron barriers with those metals, seven of them Cr's, were then 0.77 eV off, or 0.43 without Cr on BN, which was 2.2 eV too low. Three more were stopped unfinished.", "properties": {"electron barrier": {"bar": "missed, with an error in a change of substrate of 0.63 eV, against a bar of 0.40 and 1.31 for predicting no change", "least_change_taken_as_resolved": "0.65 eV"}, "hole barrier": {"bar": "missed, with an error in a change of substrate of 0.80 eV, against a bar of 0.40 and 1.71 for predicting no change", "least_change_taken_as_resolved": "0.8 eV"}}, "failed": {"a barrier's change between two metals on one substrate": "an error of 0.44 eV, against a bar of 0.40 and 0.38 for predicting no change", "work of separation": "an error in a change of 1.04 J/m², against a bar of 0.45 and 0.54 for predicting no change"}}, "known_limit": "Against measurements of liquid metals on crystals with a gap, this method's works of separation did worse than predicting no change. They are those of ideal, clean faces, and can be many times the measured ones, above all on diamond, SiC and nitrides.", "warnings": ["r²SCAN makes chromium's moments several times too large, and its real order is a spin-density wave, so these values needn't be real chromium's.", "HSE06 can miss a magnet's gap by over 1 eV. It makes those of iron(III)'s and chromium(III)'s oxides too wide, and those of manganese(II)'s compounds too narrow.", "Only one relative direction of the two magnets' spins was tried.", "Chromium's calculated lattice constant is 2.3% over the measured one, so the strains aren't real chromium's.", "Nothing tests how far the two crystals would react in time, or whether this interface could be grown. Other faces, endings or oxygen contents can give very different values."], "caution": "Some of these results are doubtful; see the notes after them.", "substrate": {"formula": "MnO2", "space_group": "P4_2/mnm", "lattice_lengths_A": [4.381, 4.381, 2.862], "face": "(100)", "cells_in_the_ending": 1, "outer_planes_before_relaxing": "O, Mn at 0.9 Å, O at 1.7 Å, O at 2.2 Å", "on_the_relaxed_bare_face": "each element's outermost atom lies at a depth of 0.0 Å for O and 0.9 Å for Mn", "space_group_note": "The group is that without the spins. The cell was relaxed in a magnetic order of lower symmetry.", "hse06_gap_eV": 1.77, "r2scan_rvv10_gap_without_spin_orbit_coupling_eV": 0.38, "spin_orbit_coupling_included": false, "bare_ionisation_energy_eV": 8.59, "bare_electron_affinity_eV": 6.82}, "film": {"formula": "Cr", "space_group": "Im-3m", "lattice_lengths_A": [2.951, 2.951, 2.951], "face": "(100)", "cells_in_the_ending": 1, "outer_planes_before_relaxing": "Cr, Cr at 1.5 Å, Cr at 3.0 Å", "space_group_note": "The group is that without the spins. The cell was relaxed in a magnetic order of lower symmetry.", "note": "The lattice lengths are the unstrained crystal's, and the bare levels the strained film's.", "bare_work_function_eV": 3.81}, "fit": "3 cells of Cr(100) on 2 of MnO₂(100), with [010] along [001], in 25.1 Å² and 84 atoms; the film is strained by −1.0% and −3.0% in the plane and +2.2% along its normal", "values": {"electron_barrier_eV": 0.02, "hole_barrier_eV": 1.76, "work_of_separation_J_per_m2": 3.84, "shortest_distance_across_A": 1.91, "interface_dipole_eV": -3.03}, "standard_errors": {"electron_barrier_eV": 0.2, "hole_barrier_eV": 0.2, "interface_dipole_eV": 0.2}, "definitions": {"electron_barrier_eV": "The substrate's conduction edge less the Fermi level.", "hole_barrier_eV": "The Fermi level less the substrate's valence edge.", "work_of_separation_J_per_m2": "The energy to part the interface into two relaxed slabs, with the film still strained.", "shortest_distance_across_A": "The shortest distance between an atom of the substrate and one of the film.", "interface_dipole_eV": "How far joining raises the film's levels against the substrate's, from where a common vacuum level puts them.", "standard_errors": "Rough allowances for tied endings, a field in a slab, charge in r²SCAN's bands or a semimetal's gap on the k-mesh. They aren't statistical, and leave out the method's own error."}, "search": ["the learned potential PET-MAD, with D3's dispersion, relaxed 32 placings, and has a work of separation of 5.05 J/m² for this one", "MnO₂ ends, before relaxing and in one cell of its face, in O, Mn at 0.9 Å, O at 1.7 Å, O at 2.2 Å", "Cr ends, before relaxing and in one cell of its face, in Cr, Cr at 1.5 Å, Cr at 3.0 Å", "the potential has no spin, and was given Ge in place of Mn and V in place of Cr", "in the search, magnetic Cr kept its bulk's structure throughout"], "other_endings": [], "bonding": "shortest distance across 1.91 Å (Cr–O, the film's atom first); contacts within 1.17 times their covalent radii and 0.7 Å of both atoms' shortest: Cr–O 43.9 per nm² at 1.91–2.26 Å, Cr–Mn 8.0 per nm² at 2.64–2.68 Å", "magnetism": ["bulk MnO₂ is antiferromagnetic, with 2.7 µB on Mn, which came lowest from 7 collinear starts in VASP's r²SCAN before it was relaxed, by 5 meV for each magnetic atom; longer and non-collinear orders weren't tried, and the real crystal's may differ", "in our DFT code's spheres, which differ from VASP's, its magnetic atoms nearest the interface have 3.0 µB on Mn, against 2.4 µB on Mn at the bare face; inside the slab they have 2.3 to 2.4 µB on Mn", "MnO₂'s cells are counted as magnetic ones, and its slab's moments needn't cancel", "bulk Cr is antiferromagnetic, with 2.7 µB on Cr, which came lowest from 3 collinear starts in VASP's r²SCAN before it was relaxed, by 293 meV for each magnetic atom; longer and non-collinear orders weren't tried, and the real crystal's may differ", "in our DFT code's spheres, which differ from VASP's, its magnetic atoms nearest the interface have 2.3 to 2.8 µB on Cr, against 3.2 µB on Cr at the bare face; inside the slab they have 2.4 µB on Cr", "Cr's cells are counted as magnetic ones, and its slab's moments needn't cancel", "with spins started as in the bulk, the joined cell has 0.9 µB, and its parts 0.0"], "moments_of_the_structures_atoms_bohr_magnetons": [-0.03, -2.41, -0.03, 0.04, 2.38, 0.05, -0.04, -2.4, -0.05, 0.05, 2.4, 0.05, -0.05, -2.4, -0.05, 0.05, 2.38, 0.04, -0.05, -2.42, -0.03, 0.06, 2.43, 0.05, -0.06, -2.38, -0.0, 0.06, 3.28, 0.04, -0.03, -2.41, -0.03, 0.04, 2.38, 0.05, -0.04, -2.4, -0.05, 0.05, 2.39, 0.05, -0.05, -2.4, -0.05, 0.05, 2.39, 0.04, -0.05, -2.42, -0.04, 0.06, 2.33, 0.0, 0.02, -2.15, -0.02, 0.1, 3.05, 0.03, -3.24, 2.59, -2.4, 2.36, -2.33, 2.26, -2.29, 2.32, -3.24, 2.59, -2.4, 2.39, -2.31, 2.34, -2.14, 2.77, -3.24, 2.59, -2.4, 2.35, -2.29, 2.15, -1.87, 2.39], "structure": {"cell_A": [[2.862, 0.0, 0.0], [0.0, 8.762, 0.0], [0.0, 0.0, 48.0]], "symbols": "O Mn O O Mn O O Mn O O Mn O O Mn O O Mn O O Mn O O Mn O O Mn O O Mn O O Mn O O Mn O O Mn O O Mn O O Mn O O Mn O O Mn O O Mn O O Mn O O Mn O Cr Cr Cr Cr Cr Cr Cr Cr Cr Cr Cr Cr Cr Cr Cr Cr Cr Cr Cr Cr Cr Cr Cr Cr", "substrate_atoms": 60, "positions_from_the_learned_potential_A": [[2.86, 2.79, 7.1], [1.43, 2.26, 8.08], [0.0, 1.19, 8.85], [1.43, 3.45, 9.47], [0.0, 8.76, 10.28], [1.43, 0.85, 11.13], [2.86, 3.04, 11.64], [1.43, 2.19, 12.5], [0.0, 1.33, 13.35], [1.43, 3.52, 13.83], [0.0, 0.0, 14.69], [1.43, 0.86, 15.54], [0.0, 3.05, 16.02], [1.43, 2.19, 16.88], [0.0, 1.33, 17.73], [1.43, 3.52, 18.21], [0.0, 0.0, 19.07], [1.43, 0.86, 19.92], [0.0, 3.05, 20.4], [1.43, 2.19, 21.26], [0.0, 1.33, 22.11], [1.43, 3.52, 22.59], [0.0, 0.0, 23.45], [1.43, 0.84, 24.37], [0.0, 3.08, 24.89], [1.43, 2.2, 25.69], [0.0, 1.37, 26.61], [1.43, 3.51, 27.23], [2.86, 8.66, 27.77], [1.42, 1.38, 29.89], [2.86, 7.17, 7.1], [1.43, 6.65, 8.08], [0.0, 5.57, 8.85], [1.43, 7.84, 9.47], [0.0, 4.38, 10.28], [1.43, 5.23, 11.13], [2.86, 7.42, 11.64], [1.43, 6.57, 12.5], [0.0, 5.71, 13.35], [1.43, 7.9, 13.83], [0.0, 4.38, 14.69], [1.43, 5.24, 15.54], [0.0, 7.43, 16.02], [1.43, 6.57, 16.88], [0.0, 5.71, 17.73], [1.43, 7.9, 18.21], [0.0, 4.38, 19.07], [1.43, 5.24, 19.92], [0.0, 7.43, 20.4], [1.43, 6.57, 21.26], [0.0, 5.71, 22.11], [1.43, 7.9, 22.59], [0.0, 4.38, 23.45], [1.43, 5.19, 24.33], [0.0, 7.39, 24.79], [1.43, 6.53, 25.6], [0.0, 5.7, 26.53], [1.43, 7.86, 26.95], [0.0, 4.46, 27.98], [1.42, 7.14, 29.9], [1.42, 4.22, 40.9], [2.85, 5.68, 39.39], [1.42, 4.22, 37.88], [2.85, 5.68, 36.37], [1.42, 4.22, 34.87], [2.85, 5.68, 33.36], [1.42, 4.22, 31.85], [2.85, 5.68, 30.34], [1.42, 1.3, 40.9], [2.85, 2.76, 39.39], [1.42, 1.3, 37.88], [2.85, 2.76, 36.37], [1.42, 1.3, 34.87], [2.85, 2.76, 33.36], [1.42, 1.3, 31.85], [2.85, 2.76, 30.34], [1.42, 7.14, 40.9], [2.85, 8.6, 39.39], [1.42, 7.14, 37.88], [2.85, 8.6, 36.37], [1.42, 7.14, 34.87], [2.85, 8.6, 33.36], [1.42, 7.14, 31.85], [2.85, 8.6, 30.34]], "relaxed_positions_A": [[2.86, 2.79, 7.1], [1.43, 2.26, 8.08], [0.0, 1.19, 8.85], [1.43, 3.45, 9.47], [0.0, 8.76, 10.28], [1.43, 0.85, 11.13], [2.86, 3.04, 11.64], [1.43, 2.19, 12.5], [0.0, 1.33, 13.35], [1.43, 3.52, 13.83], [0.0, 0.0, 14.69], [1.43, 0.86, 15.54], [0.0, 3.05, 16.02], [1.43, 2.19, 16.88], [0.0, 1.33, 17.73], [1.43, 3.52, 18.21], [0.0, 0.0, 19.07], [1.43, 0.86, 19.92], [0.0, 3.05, 20.4], [1.43, 2.19, 21.26], [0.0, 1.33, 22.11], [1.43, 3.52, 22.59], [0.0, 0.0, 23.45], [1.42, 0.86, 24.33], [0.01, 3.18, 24.9], [1.43, 2.24, 25.68], [0.01, 1.38, 26.48], [1.45, 3.1, 27.48], [2.82, 8.37, 26.74], [-0.18, 0.6, 29.37], [2.86, 7.17, 7.1], [1.43, 6.65, 8.08], [0.0, 5.57, 8.85], [1.43, 7.84, 9.47], [0.0, 4.38, 10.28], [1.43, 5.23, 11.13], [2.86, 7.42, 11.64], [1.43, 6.57, 12.5], [0.0, 5.71, 13.35], [1.43, 7.9, 13.83], [0.0, 4.38, 14.69], [1.43, 5.24, 15.54], [0.0, 7.43, 16.02], [1.43, 6.57, 16.88], [0.0, 5.71, 17.73], [1.43, 7.9, 18.21], [0.0, 4.38, 19.07], [1.43, 5.24, 19.92], [0.0, 7.43, 20.4], [1.43, 6.57, 21.26], [0.0, 5.71, 22.11], [1.43, 7.9, 22.59], [0.0, 4.38, 23.45], [1.42, 5.28, 24.27], [0.0, 7.43, 24.98], [1.42, 6.34, 25.72], [-0.01, 5.46, 26.49], [1.39, 7.44, 27.49], [0.01, 4.25, 27.92], [-0.11, 6.6, 29.62], [-0.15, 3.71, 40.29], [1.28, 5.17, 38.79], [-0.15, 3.71, 37.28], [1.28, 5.17, 35.77], [-0.13, 3.69, 34.27], [1.33, 5.16, 32.83], [-0.05, 3.68, 31.25], [1.4, 5.17, 29.96], [-0.15, 0.78, 40.29], [1.28, 2.24, 38.79], [-0.15, 0.78, 37.28], [1.28, 2.24, 35.77], [-0.13, 0.79, 34.29], [1.33, 2.23, 32.75], [-0.09, 0.76, 31.33], [1.56, 2.32, 29.59], [-0.15, 6.63, 40.29], [1.28, 8.09, 38.79], [-0.15, 6.63, 37.28], [1.28, 8.09, 35.77], [-0.13, 6.62, 34.34], [1.32, 8.1, 32.83], [-0.09, 6.65, 31.53], [1.3, 8.0, 29.54]], "largest_force_eV_per_A": 0.716}, "notes_on_the_results": {"warnings": ["The Fermi level has reached r²SCAN's own conduction band, whose carriers hold it back, so the barriers are less sure. The edges are read just behind the relaxed atoms.", "The joined cell has rearranged, moving an atom of O in MnO₂ by 2.3 Å, and another search could end elsewhere.", "The crystals have begun to react or mix, and the values include that. These atoms have lost at least half of their shortest bonds to their own crystal, and are bonded to the other: 2 O of MnO₂ (from Mn to Cr).", "Relaxation hadn't settled in the joined cell (0.72 eV/Å)."]}, "run_times": ["structure search with the learned potential PET-MAD and D3 (84 atoms): 309 s on 16 vCPUs (AMD EPYC).", "r²SCAN+rVV10 potentials and edges of a bulk crystal in our DFT code (6 atoms): 7 s on 16 vCPUs (AMD EPYC).", "HSE06 band edges of a bulk crystal in our DFT code (6 atoms): 12 s on 16 vCPUs (AMD EPYC).", "r²SCAN+rVV10 relaxation of a slab in our DFT code, 5 runs (24 to 84 atoms): 24 to 1,754 s each on 16 vCPUs (AMD EPYC, Intel Xeon).", "r²SCAN+rVV10 single point of a slab in our DFT code (84 atoms): 398 s on 60 vCPUs (Intel Xeon).", "r²SCAN+rVV10 single point of a slab in our DFT code, 2 runs (24 to 60 atoms): 14 to 104 s each on 16 vCPUs (AMD EPYC)."]}